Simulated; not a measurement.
{"step": "AlH(CH3)2* → Al(CH3)2* + H*", "covered_by": "CH3*, 7 in the cell, or 6.5 a nm²", "face": "RuAl(100)", "about": "Part of a network of reactions for the thermal atomic layer deposition of RuAl on itself. The slab was cut from the crystal at rev-vdW-DF2's lattice (a = 2.993 Å), and is 8.8 Å thick, with its lowest 57% of atoms held and Al outermost. In rev-vdW-DF2 it had the lowest surface energy of 8 endings of 5 low-index faces that aren't polar, each in its smallest cell, at chemical potentials midway between those of the film's equilibria with its two neighbouring solids. In rev-vdW-DF2's tests of this slab with Cl, CO and an adatom, a finer k-mesh than the energies' moved an energy of adsorption by up to 0.02 eV (0.9%), a wider cell (where the site was the same) by 0.02 eV (0.9%), and more held layers by 0.02 eV (1.2%), where the percentages are of those energies' mean size.", "method": "Plane-wave PAW DFT in our DFT code. rev-vdW-DF2 made the structures and vibrations, from starts that learned potentials proposed, and r²SCAN+rVV10, optB88-vdW and RPBE are single points on those structures. optB88-vdW is close kin to rev-vdW-DF2, so their agreement shows little. RPBE has no dispersion, so it binds large fragments too weakly, to the slab and to each other. A star marks what is adsorbed. Energies are electronic, with no zero-point energy unless they say so. PET-MAD ran with D3 dispersion. The slab is Al48Ru36, with its lowest 48 atoms held, in a cell of 1.07 nm² by 25 Å, with a dipole correction. Its k-mesh is 2×2 shifted for structures and 3×3 for energies, which are extrapolated from a Gaussian smearing of 0.2 eV. Each energy had a search for lower electronic states. rev-vdW-DF2's also tested for a magnet, and the other methods have spin only where it found one. In a bond or a structure the slab's atoms are marked (s) and the layer's (l), and z is from the slab's highest atom under the layer alone. Atoms count as bonded within 1.22 times the sum of their covalent radii plus 0.1 Å, and hollows of different stacking aren't told apart. Wavenumbers are with the slab held still, so by the reduced mass the stretch of a bond to one of its atoms is too low, by up to about half where that atom is much the lighter. The layer is held still too, so the stretch of a heavy atom's bond to one of its light atoms can be several times too low. The layer's copies are spectators, and whatever the equation names is added to them. Every structure has that same count, which stay whole on the slab but are arranged anew, and its energy is taken against the layer alone, as its own search arranged it, which needn't be the lowest way. What is added can squeeze the spectators into the rest of a small cell, which can cost more than on a wide face at this coverage. Only a metal atom that is added, bare or in a complex, may bond to spectators, and not if one of its ligands is their like. Any other bond to one counts as another species, and so as another step. Whether such a layer would form, or last at a process's temperature, isn't tested here. Each reactant and product is at its lowest found, in a cell of its own with the whole layer. But AlH(CH3)2* was sought by landing the free molecule, so a lower form may lie behind a barrier. A path may pass through such a form, and the values still count from the given one.", "the_layer_alone_in_rev-vdW-DF2": {"copies_by_their_bonds": {"C to 1 Al": 7}}, "search": "The learned potential PET-MAD began 18 scans and 40 guesses with the bonds half made, tried tops in 112 further arrangements of the spectators, and refined the lowest. DFT tried 2 of its lowest paths, and a lower one may exist. Moves between sites, of the spectators too, are taken to be faster than the step.", "known_errors": ["Against 15 barriers of small molecules on Ru, Rh, Ir and NiAl, derived from measurements (three are those of functionals that match molecular beams, one of them RPBE), the mean absolute error was 0.41 eV (46% of the mean size) in rev-vdW-DF2, 0.50 (55%) in r²SCAN+rVV10, 0.35 (39%) in optB88-vdW and 0.16 (18%) in RPBE. On average rev-vdW-DF2 put the 7 from the gas 0.56 eV (77%) too low, the 5 splittings on the surface 0.29 eV (31%) too low and the 3 recombinations 0.28 eV (22%) too high. In rev-vdW-DF2, 29 differences between them of over 0.2 eV (0.87 on average) were 58% off, and 86% had the right sign. So rev-vdW-DF2 missed our pass mark (0.2 eV and 25%, with differences under 50% off and 85% right in sign). RPBE met it. Trends between faces are barely tested. No measured case had a halogen, a precursor or a large ligand, or was on Mo or a silicide.", "In all 26 whole reactions that were checked against tabulated enthalpies (of metal halides, carbonyls and RuO₄), all four methods put the way from the gaseous precursor to the film too far uphill, by a mean 1.6 to 1.9 eV a molecule (47% to 57% of the mean size). Their spread doesn't show this error, and how it's shared among the steps is unknown.", "That check is of clean faces. Among spectators only two values were checked, water's binding among O on Ru and CO's barrier to burning among O on Rh (with 0.44 of a layer, against the measured 0.5), and the mean absolute error was 0.18 eV (20% of the mean size) in rev-vdW-DF2, 0.33 (37%) in r²SCAN+rVV10, 0.18 (21%) in optB88-vdW and 0.27 (30%) in RPBE. These are too few for a pass.", "A lower arrangement may exist. A fragment that is no step's reactant has seldom had such a start.", "Of 161 random states and tops on covered faces, a search twice as long from another seed found one lower by over 0.1 eV for 29 (18%), by 1.12 eV at most, and only a higher one for 25. It found one for 1 of the 2 that had none.", "In 14 random cases with no spin in the narrower cells, VASP's r²SCAN+rVV10 gave the saddles' heights over their two ends within 0.008 eV of this program's on average (1.0% of their mean size), and 0.04 eV at worst."], "outcome": "The top is a saddle that was converged on DFT's forces, with a negative curvature along its mode. DFT relaxations from its two sides gave the structures before and after it. Those could stop at 0.05 eV/Å, so either may be a shelf and no true minimum.", "top_above_the_reactants_eV": {"covered": {"rev-vdW-DF2": 1.51, "r²SCAN+rVV10": 1.56, "optB88-vdW": 1.57, "RPBE": 1.58, "range": "0.07 eV, 5% of their mean size (0.06 eV without RPBE)"}, "clean": {"rev-vdW-DF2": 1.08, "r²SCAN+rVV10": 1.28, "optB88-vdW": 1.05, "RPBE": 1.0}}, "top_above_the_free_molecule_eV": {"covered": {"rev-vdW-DF2": 0.29, "r²SCAN+rVV10": -0.03, "optB88-vdW": 0.38, "RPBE": 1.89, "range": "1.92 eV, 297% of their mean size (0.41 eV without RPBE)", "signs": "too near zero to tell"}, "clean": {"rev-vdW-DF2": -0.91, "r²SCAN+rVV10": -0.96, "optB88-vdW": -0.92, "RPBE": -0.28}}, "top_above_the_products_eV": {"covered": {"rev-vdW-DF2": 0.96, "r²SCAN+rVV10": 1.05, "optB88-vdW": 0.96, "RPBE": 1.02, "range": "0.09 eV, 9% of their mean size (0.09 eV without RPBE)"}, "clean": {"rev-vdW-DF2": 0.23, "r²SCAN+rVV10": 0.22, "optB88-vdW": 0.24, "RPBE": 0.24}}, "reaction_energy_eV": {"covered": {"rev-vdW-DF2": 0.55, "r²SCAN+rVV10": 0.51, "optB88-vdW": 0.61, "RPBE": 0.56, "range": "0.10 eV, 18% of their mean size (0.10 eV without RPBE)", "signs": "agree"}, "clean": {"rev-vdW-DF2": 0.85, "r²SCAN+rVV10": 1.06, "optB88-vdW": 0.81, "RPBE": 0.76}}, "rise_of_the_top_from_the_clean_face_eV": {"rev-vdW-DF2": 1.2, "r²SCAN+rVV10": 0.93, "optB88-vdW": 1.31, "RPBE": 2.17, "range": "1.24 eV, 88% of their mean size (0.38 eV without RPBE)", "signs": "agree"}, "entrance": "PET-MAD pressed the molecule through the layer onto the slab and lifted it off in several ways, and DFT relaxed only the highest point of the lowest one or two, with the height of its centre held and springs that keep its bonds from stretching far, which can raise it. A point whose layer then moved by over 0.8 Å is passed over, so the easiest way in may be lower. It lay 5.1 Å from the slab, and at -0.21 eV against the free molecule in rev-vdW-DF2. So no clear barrier over the gas was seen, but the potential may hide one further in. The layer moved by up to 0.3 Å in that relaxation, so a point further in may lie higher.", "rates": {"about": "By transition-state theory, at kT/h over the highest in free energy of the top and the two sides, with no tunnelling, diffusion or count of equivalent paths. Where two fragments meet, a constant is per site, and is to be multiplied by both coverages. The adsorbate's atoms vibrate harmonically on a rigid slab, with imaginary modes and those under 50 cm⁻¹ raised to that, which understates the entropy of what is loosely bound. They leave out the layer's own vibrations and the entropy of its arrangements.", "°C": [200, 300, 400], "forward": {"rev-vdW-DF2_zero_point_change_to_the_top_eV": -0.1, "rev-vdW-DF2_prefactor_over_the_top_at_300_°C_per_s": "1.7e+13", "log10_rate_constant_per_s": {"rev-vdW-DF2": [-1.9, 0.8, 2.7], "r²SCAN+rVV10": [-2.4, 0.4, 2.3], "optB88-vdW": [-2.5, 0.3, 2.3], "RPBE": [-2.7, 0.2, 2.2], "range": [0.8, 0.6, 0.5], "range_without_RPBE": [0.6, 0.5, 0.4]}}, "backward": {"rev-vdW-DF2_zero_point_change_to_the_top_eV": -0.04, "rev-vdW-DF2_prefactor_over_the_top_at_300_°C_per_s": "8.6e+12", "log10_rate_constant_per_s": {"rev-vdW-DF2": [3.1, 4.9, 6.1], "r²SCAN+rVV10": [2.2, 4.1, 5.4], "optB88-vdW": [3.2, 4.9, 6.1], "RPBE": [2.5, 4.3, 5.7], "range": [1.0, 0.8, 0.7], "range_without_RPBE": [1.0, 0.8, 0.7]}}, "from_the_gas": {"about": "Of an ideal gas that is trapped at every collision, and then either leaves or takes this step, on 15 sites a nm². It assumes a free way to where the path begins, which may be a ready hole in the layer, so the real chance may be orders of magnitude lower.", "collisions_per_site_and_s_at_10_Pa": [11000.0, 9600.0, 8900.0], "log10_chance_per_collision_if_the_way_in_is_free": {"rev-vdW-DF2": [-9.7, -9.0, -8.5], "r²SCAN+rVV10": [-6.3, -6.2, -6.1], "optB88-vdW": [-10.7, -9.8, -9.2], "RPBE": [-26.7, -23.0, -20.4], "range": [20.4, 16.8, 14.3], "range_without_RPBE": [4.4, 3.6, 3.1]}}}, "in_rev-vdW-DF2": {"apart": {"AlH(CH3)2*": "Al to 4 Al and 1 Ru; C to 1 Al; H to 1 Al", "Al(CH3)2*": "Al to 4 Al and 1 Ru; C to 1 Al", "H*": "H to 1 Ru"}, "along_the_path": {"before": {"eV_against_the_top_on_the_structures_mesh": -1.22, "parting_Al1–H10_Å": 1.7, "bonded": "Al to 4 Al and 1 Ru; C to 1 Al; H to 1 Al"}, "top": {"eV_against_the_top_on_the_structures_mesh": 0.0, "parting_Al1–H10_Å": 2.13, "bonded": "Al to 4 Al and 1 Ru; C to 1 Al; H to 1 Al"}, "after": {"eV_against_the_top_on_the_structures_mesh": -0.8, "parting_Al1–H10_Å": 3.14, "bonded": "Al to 4 Al and 1 Ru; C to 1 Al; H to 1 Ru"}}, "at_the_top": {"bonds_to_the_slab_Å": {"Al1–Al(s)": [2.55, 2.63, 2.91, 2.98], "Al1–Ru(s)": [2.64], "C6–Al(s)": [2.27], "H10–Al(s)": [1.71]}, "own_bonds_Å": {"Al1–C2": 1.97, "Al1–C6": 2.06}, "bader_charge_e": -0.32, "bader_charges_e": {"Al1": 1.89, "C2": -0.73, "C6": -0.92}, "work_function_eV": {"the_layer_alone": 5.05, "with_it": 4.75}, "wavenumbers_cm-1": "1025i 98 119 148 169 190 206 229 262 295 502 558 608 625 651 669 753 1178 1220 1374 1382 1392 1395 1471 2921 2923 2972 2994 3015 3016", "to_the_nearest_spectators_Å": ["H7–H(l) 2.03", "H8–H(l) 2.03", "H7–H(l) 2.09"], "structure_Å": "Al1 0.00 0.00 1.20; C2 -0.46 1.09 2.77; H3 0.41 1.18 3.44; H4 -0.83 2.11 2.57; H5 -1.26 0.57 3.32; C6 0.20 -1.88 2.02; H7 0.49 -2.92 1.80; H8 -0.71 -1.95 2.63; H9 1.03 -1.53 2.66; H10 1.93 -0.64 0.55; Ru(s) -0.31 0.13 -1.42; Al(s) 0.03 -2.11 -0.23; Al(s) -0.72 2.33 -0.40; Al(s) 1.94 0.77 -0.41; Al(s) -2.49 -0.28 -0.42; H(l) 1.10 -4.81 2.28; H(l) -2.61 -2.40 2.11; H(l) -1.10 -4.03 2.57"}}, "notes": ["In RPBE the reactant lies above the free molecule at this structure, so barriers and rates from that state mean little there."], "doubts": ["Some of these results are doubtful; see the notes after them."], "notes_on_the_results": {"doubts": ["In rev-vdW-DF2 1 of 3 starts of Al(CH3)2* didn't stay as they were. The lowest of those bonded to a spectator, or changed or pushed off one, 0.85 eV below the given state, which may be short-lived."]}, "run_times": ["a search for a fragment's layers with the learned potential PET-MAD (140 atoms): 3,608 s on 16 vCPUs (AMD EPYC).", "anneals by molecular dynamics, and relaxations with a learned potential, and not DFT (112 atoms): 121 s on one shared H100.", "relaxations with a learned potential, and not DFT (112 atoms): 1 s on one shared H100.", "rev-vdW-DF2 relaxation of a slab in our DFT code, 5 runs (112 atoms): 65 to 88 s each on 16 vCPUs (AMD EPYC).", "rev-vdW-DF2 single point on a slab in our DFT code, with a search for lower electronic states, 3 runs (112 to 122 atoms): 34 to 324 s each on 16 vCPUs (AMD EPYC).", "a search for a fragment's poses with the learned potential PET-MAD (94 atoms): 849 s on 16 vCPUs (AMD EPYC).", "a search for a step's saddles with the learned potential PET-MAD, 2 runs (94 to 122 atoms): 1,784 to 1,970 s each on 16 vCPUs (AMD EPYC).", "a search for a fragment's poses among spectators with the learned potential PET-MAD (122 atoms): 957 s on 16 vCPUs (AMD EPYC).", "rev-vdW-DF2 search for a saddle and its ends in our DFT code, with the learned potential PET-MAD choosing the steps (122 atoms): 750 s on 16 vCPUs (Intel Xeon).", "r²SCAN+rVV10 single point on a slab in our DFT code, with a search for lower electronic states, 2 runs (112 to 122 atoms): 219 to 257 s each on 16 vCPUs (Intel Xeon).", "optB88-vdW single point on a slab in our DFT code, with a search for lower electronic states, 2 runs (112 to 122 atoms): 34 to 53 s each on 16 vCPUs (AMD EPYC).", "RPBE single point on a slab in our DFT code, with a search for lower electronic states, 2 runs (112 to 122 atoms): 37 s each on 16 vCPUs (AMD EPYC).", "rev-vdW-DF2 force constants of an adsorbate by finite differences in our DFT code, 2 runs (122 atoms): 353 to 684 s each on 16 vCPUs (AMD EPYC, Intel Xeon)."]}